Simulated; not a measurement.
{"formula": "CsYCuBr5", "space_group": "C2/c", "property": "refractive index and optical absorption", "method": {"name": "r²SCAN+rVV10 by independent particles, moved to HSE06's gap, without excitons, local fields, phonons or spin–orbit coupling", "program": "dft", "known_error": "In our tests on 54 crystals with direct gaps over 1.2 eV, it missed the refractive index measured below the gap by 3% on average, while Abbe numbers were about a quarter too high, and absorption near the edge was often only half the measured."}, "notes": ["The onsets share the error of HSE06's gap. In our tests on 80 compounds of Cu or Ag, HSE06 missed the measured gap by 0.35 eV on average, and was usually too narrow.", "The remaining notes are on the crystal's structure and ground state.", "r²SCAN binds monovalent Cu in halides too weakly against divalent Cu and the metal, by 0.3 to 0.5 eV for each Cu atom in our tests against measurement. So it makes the real CuCl, CuBr and CuI unstable, and halides with less Cu too stable.", "r²SCAN+rVV10 puts Cu's and Ag's filled d levels too high, so such a compound's gap is typically 1 to 2 eV too narrow, and can close."], "structure": {"cell": {"a": 9.263, "b": 12.256, "c": 10.345, "beta": 111.1}, "sites": [["Cs", "4e", 0, 0.3604, 0.25], ["Y", "4a", 0, 0, 0], ["Cu", "4e", 0, 0.6898, 0.25], ["Br", "4e", 0, 0.0777, 0.25], ["Br", "8f", 0.1091, 0.2063, 0.6062], ["Br", "8f", 0.2, 0.415, 0.9376]], "relaxed_in": "r²SCAN+rVV10", "starting_structure": "a calculated one from the Alexandria database"}, "values": {"refractive_index_at_long_wavelengths": 1.83, "electronic_permittivity": 3.34, "refractive_index_at_589_nm": 1.88, "refractive_index_at_589_nm_by_polarisation": {"at 27° from c": 1.84, "at 48° from a": 1.89, "along b": 1.9}, "birefringence_at_long_wavelengths": 0.045, "birefringence_at_589_nm": 0.057, "abbe_number": 22, "onset_of_direct_absorption_at_1_per_μm_eV": 3.64, "onset_above_band_gap_eV": 0.07, "onset_of_direct_absorption_at_10_per_μm_eV": 4.07, "direct_absorption_at_589_nm_per_μm": 0, "efficiency_of_an_ideal_solar_cell_0.5_μm_thick_by_direct_absorption_percent": 0.8}, "ground_state": {"method": "r²SCAN+rVV10", "program": "dft", "energy_above_hull_meV_per_atom": 70, "magnetic_order": "none"}, "notes_on_the_results": {"notes": ["Every transition is moved up by 1.34 eV, which makes the least direct gap 3.57 eV, as in HSE06. That is also its band gap.", "The transition across r²SCAN+rVV10's least direct gap, at Γ, is weak: its Kane energy 2|p|²/m is 0.39 eV, as a mean over polarisations. That is summed over the 2 transitions within about 0.03 eV of the lowest. The first transition at that point whose mean Kane energy is 1 eV or more lies 2.58 eV higher.", "Some polarisation reaches 1 per μm at 3.59 eV, and at 3.81 eV all of them do, a spread of 0.23 eV. The first polarisation lies along b and the last at 19° from c, 90° apart.", "Up to 11 eV, the mean ε₂, smoothed by 0.1 eV, has peaks of 2.2 at 4.4 eV, 3.7 at 6.7 eV and 4.1 at 9.8 eV."]}, "run_times": {"this_property": ["HSE06 single point with band energies (16 atoms, 18 k-points, bands at 4 k-points): 17 s on 16 vCPUs (AMD EPYC).", "r²SCAN+rVV10 single point with independent-particle optics (16 atoms, 36 k-points, 18-point k-mesh for the optics, 178 bands, k·p interpolation between the k-points): 2.6 min on 4 vCPUs (Intel Xeon).", "r²SCAN+rVV10 single point with independent-particle optics (16 atoms, 36 k-points, 1 k-point for the optics, 43 empty bands): 1.9 min on 4 vCPUs (Intel Xeon).", "Together these used 23 vCPU-minutes."]}}